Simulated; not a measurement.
{"formula": "GeSiSe3", "space_group": "C2/m", "property": "band gap under pressure", "method": {"name": "r²SCAN+rVV10, from cells of slightly less and more volume with the shape and atoms relaxed, at 0 K", "program": "dft", "known_error": "In our tests of r²SCAN on nine mostly stiff crystals without moments, the gap's dE/d ln V was on average 1.0 eV from the measured one and its dE/dP 7 meV per GPa, though a soft crystal's error per GPa can be many times that."}, "notes": ["Its molecules, chains or layers are only weakly bound to one another, so the modulus, and any slope per GPa, is rough."], "caution": "Some of these results are doubtful; see the notes after them.", "structure": {"cell": {"a": 11.943, "b": 3.627, "c": 11.646, "beta": 91.08}, "sites": [["Ge", "4i", 0.101, 0, 0.1245], ["Si", "4i", 0.3911, 0, 0.296], ["Se", "4i", 0.1478, 0, 0.5868], ["Se", "4i", 0.312, 0, 0.1205], ["Se", "4i", 0.4155, 0, 0.7193]], "relaxed_in": "r²SCAN+rVV10", "starting_structure": "a calculated one from the Alexandria database"}, "values": {"gap_slope_with_pressure_meV_per_GPa": -49.4, "gap_slope_with_log_volume_eV": 1.02, "least_direct_gap_slope_with_log_volume_eV": 0.76, "hydrostatic_bulk_modulus_GPa": 20.6}, "ground_state": {"method": "r²SCAN+rVV10", "program": "dft", "energy_above_hull_meV_per_atom": 63, "band_gap_eV": 1.06, "magnetic_order": "none"}, "notes_on_the_results": {"notes": ["With 2% less and more volume (steps of 0.02 in ln V), and the shape and atoms relaxed, the pressure changes by +0.45 and −0.37 GPa, which is a bulk modulus of 20.6 GPa. Each 1% of volume changes a by 0.18%, b by 0.07% and c by 0.75%, and the angles too.", "The r²SCAN+rVV10 gap changes by −21 meV when squeezed and by +20 meV when stretched, so dE/d ln V is 1.02 eV and dE/dP is −49.4 meV per GPa.", "The least direct gap changes by −16 meV when squeezed and by +15 meV when stretched, so its dE/d ln V is 0.76 eV and its dE/dP is −36.7 meV per GPa.", "A slope of under 1 eV in the volume is within the method's error, so even its sign is unsure.", "The remaining notes are on the crystal's structure and ground state.", "At its size, the gap in r²SCAN+rVV10 is typically 20 to 40% too narrow, by our tests, and can be under half the real one."]}, "run_times": {"this_property": ["r²SCAN+rVV10 relaxation in a fixed cell, 7 runs (10 atoms, 160 k-points): from 13 s (3 steps) to 33 s (6 steps) on 16 vCPUs (AMD EPYC), summing to 2.6 min.", "r²SCAN+rVV10 single point with band energies, 3 runs (10 atoms, 48 k-points, bands at 38 k-points): 11 to 15 s each on 4 vCPUs (AMD EPYC), summing to 38 s.", "Together these used 44 vCPU-minutes."]}}